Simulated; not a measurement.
{"material": "amorphous Pr₀.₇Ga₀.₃O₁.₅ on GaN", "family": "amorphous insulators on GaN and silicon carbide", "design": {"channel": "GaN", "host": "Pr", "guest": "Ga", "share": 0.3, "nitrogen": 0}, "what": "one cell of amorphous Pr₀.₇Ga₀.₃O₁.₅", "formula": "Ga12Pr28O60", "method": "Quenched from the melt with the learned potential PET-MAD, which also gave the vibrations, and relaxed with its cell in r²SCAN (our DFT code). The gap with vibrations is from one snapshot, so its difference from the gap at rest is noisy. A gap is at Γ. It passes over one filled level for every 20 anions, and up to as many empty ones that are spread over fewer than ten atoms. The optical permittivity is from r²SCAN in VASP.", "check_against_measurements": {"summary": "Barriers for holes were compared with 18 photoemission values from three groups, mostly of simple oxides on GaN. A change of insulator within one group's values was 0.63 eV off, against 1.03 eV for predicting no change, but among the metal oxides alone it was hardly better than predicting no change. Barriers for electrons failed the same check (1.6 eV off, no better than no change), and oxynitrides, the interface's own dipole and the other properties are unchecked.", "properties": {"barrier for holes": {"bar": "missed, with an error in a change of 0.63 eV, where 0.5 was allowed and predicting no change gives 1.03", "least_change_taken_as_resolved": "0.65 eV"}}, "failed": {"barrier for electrons": "an error in a change of 1.63 eV, against a bar of 0.50 and 1.60 for predicting no change"}}, "known_limit": "Against 12 measured cases on GaN and SiC, ten of this method's conduction edges were within about 0.8 eV, as often high as low. MgO's was about 3 eV too low, and that of an oxide of Al and Ti 1.5 eV too high. So a change in the barrier for electrons between insulators was no better than predicting none. Where our DFT code holds a lanthanide's 4f shell in the core, it uses pslibrary's PAW files with an added f projector. That projector was set by agreement with VASP, so a repeat in VASP isn't wholly independent.", "caveats": ["The learned potential treated Pr as La. DFT has Pr with its 4f shell in the core, so the edges leave out any 4f levels.", "By our own rule, a cell is partly crystallised if its cations' strongest Bragg peak is over half a perfect crystal's. Glassy ones have 0.15 to 0.4 of it, and some lie between.", "The hybrid's gaps of these glasses can miss those of real films by about 2 eV either way. Silica's is 9.9 eV against a measured 8.9 (Afanas'ev and Stesmans, 2000), and MgO's barriers on GaN are 2.3 eV for holes and 0.1 for electrons, against a measured 1.2 and 2.8 (Supardan and colleagues, 2019)."], "quench_ps": 13.8, "partly_crystallised": false, "density_g_cm3": 5.986, "optical_permittivity_zz": 3.885, "gap_ev": {"r2scan": 3.484, "hse06": 4.455, "dielectric_dependent_pbe0": 5.253, "dielectric_dependent_pbe0_with_vibrations": 5.004}, "cations": {"Ga": {"anions_around": 4.167, "median_bond_angstrom": 1.859}, "Pr": {"anions_around": 6.679, "median_bond_angstrom": 2.458}}, "largest_force_left_ev_angstrom": 0.038, "structure_from_learned_potential": {"lattice_angstrom": [[11.779, 0.0, 0.0], [0.0, 11.779, 0.0], [0.0, 0.0, 11.779]], "sites_fractional": [["Ga", 0.0714, 0.3884, 0.708], ["Ga", 0.689, 0.5715, 0.9527], ["Ga", 0.8265, 0.0426, 0.2886], ["Pr", 0.5448, 0.3618, 0.8858], ["Pr", 0.4729, 0.3861, 0.198], ["O", 0.2436, 0.2775, 0.4646], ["O", 0.5087, 0.2593, 0.3499], ["Pr", 0.756, 0.8635, 0.573], ["O", 0.558, 0.7676, 0.2211], ["O", 0.7035, 0.3981, 0.6187], ["O", 0.0075, 0.3313, 0.5724], ["O", 0.5951, 0.2889, 0.0764], ["O", 0.6463, 0.7207, 0.4833], ["Ga", 0.6898, 0.5512, 0.2446], ["O", 0.4624, 0.2621, 0.7381], ["O", 0.7267, 0.721, 0.955], ["O", 0.4353, 0.0206, 0.2829], ["O", 0.1488, 0.2715, 0.1692], ["Pr", 0.0529, 0.83, 0.1092], ["O", 0.2051, 0.7322, 0.5831], ["Pr", 0.0421, 0.9195, 0.4029], ["O", 0.9435, 0.1731, 0.1004], ["Ga", 0.9628, 0.0645, 0.9912], ["O", 0.3722, 0.9917, 0.0466], ["Pr", 0.2694, 0.594, 0.0196], ["O", 0.0664, 0.5455, 0.7374], ["Pr", 0.964, 0.5049, 0.9198], ["Pr", 0.8285, 0.3399, 0.4522], ["O", 0.7996, 0.9871, 0.4316], ["O", 0.3983, 0.7538, 0.4004], ["O", 0.3879, 0.4171, 0.9904], ["O", 0.8823, 0.1029, 0.8617], ["O", 0.8625, 0.1946, 0.303], ["Pr", 0.2494, 0.2617, 0.9824], ["O", 0.5854, 0.559, 0.8358], ["Pr", 0.7917, 0.3038, 0.1097], ["Pr", 0.6321, 0.5827, 0.6324], ["Pr", 0.9844, 0.6339, 0.5749], ["O", 0.5724, 0.9389, 0.559], ["O", 0.1442, 0.4372, 0.9897], ["Pr", 0.8065, 0.25, 0.7407], ["O", 0.7603, 0.4164, 0.2713], ["O", 0.371, 0.227, 0.143], ["O", 0.6861, 0.0349, 0.2175], ["O", 0.1625, 0.5148, 0.4909], ["Pr", 0.9002, 0.8017, 0.8348], ["Pr", 0.5489, 0.79, 0.8486], ["Pr", 0.7373, 0.8442, 0.1285], ["O", 0.8091, 0.6884, 0.6892], ["O", 0.7868, 0.6674, 0.22], ["Pr", 0.3602, 0.8604, 0.1871], ["O", 0.9674, 0.3349, 0.8098], ["O", 0.6791, 0.1744, 0.5807], ["Ga", 0.1176, 0.3669, 0.4583], ["O", 0.1844, 0.8463, 0.2789], ["O", 0.6128, 0.5412, 0.0967], ["O", 0.4535, 0.4932, 0.5767], ["O", 0.6273, 0.9559, 0.9855], ["O", 0.2446, 0.1317, 0.8405], ["Pr", 0.2543, 0.942, 0.8963], ["Pr", 0.292, 0.1583, 0.3139], ["Pr", 0.5876, 0.069, 0.4115], ["O", 0.0205, 0.3579, 0.3324], ["O", 0.9743, 0.8448, 0.5891], ["O", 0.9808, 0.6941, 0.9804], ["O", 0.4251, 0.1202, 0.5473], ["Ga", 0.1227, 0.8559, 0.6485], ["Pr", 0.2254, 0.6551, 0.3586], ["Pr", 0.294, 0.5567, 0.6552], ["Pr", 0.5263, 0.095, 0.1], ["O", 0.9433, 0.4365, 0.1121], ["O", 0.4221, 0.9318, 0.7707], ["O", 0.0306, 0.7082, 0.3857], ["O", 0.9158, 0.9246, 0.2341], ["O", 0.8641, 0.932, 0.9936], ["O", 0.7656, 0.4347, 0.9374], ["O", 0.0975, 0.0966, 0.3253], ["O", 0.2239, 0.3652, 0.7134], ["O", 0.3722, 0.5932, 0.1875], ["Pr", 0.2629, 0.1748, 0.6495], ["Ga", 0.0187, 0.2057, 0.2465], ["Ga", 0.7432, 0.0219, 0.8963], ["Pr", 0.5149, 0.3146, 0.5447], ["O", 0.0991, 0.8423, 0.7992], ["O", 0.666, 0.1698, 0.8607], ["O", 0.8723, 0.5252, 0.4602], ["O", 0.4481, 0.7204, 0.0], ["O", 0.0982, 0.9976, 0.0148], ["O", 0.2273, 0.7845, 0.0445], ["Ga", 0.5043, 0.6527, 0.1263], ["Ga", 0.0963, 0.4151, 0.1433], ["O", 0.199, 0.9755, 0.5826], ["Ga", 0.5418, 0.7024, 0.3724], ["Pr", 0.9421, 0.564, 0.2813], ["Pr", 0.3869, 0.8592, 0.5775], ["Pr", 0.5493, 0.0766, 0.7141], ["O", 0.4493, 0.7059, 0.6897], ["O", 0.5609, 0.5509, 0.3292], ["O", 0.14, 0.5562, 0.1982], ["O", 0.7217, 0.9277, 0.769]]}, "structure_after_r2scan": {"lattice_angstrom": [[11.704, -0.05, -0.107], [-0.05, 11.627, 0.137], [-0.107, 0.137, 11.708]], "sites_fractional": [["Ga", 0.0989, 0.4005, 0.7378], ["Ga", 0.6619, 0.5497, 0.952], ["Ga", 0.8299, 0.0329, 0.2793], ["Pr", 0.4562, 0.3176, 0.8543], ["Pr", 0.4672, 0.3654, 0.167], ["O", 0.2799, 0.2976, 0.4594], ["O", 0.4888, 0.2419, 0.3232], ["Pr", 0.7566, 0.8528, 0.5638], ["O", 0.5608, 0.7588, 0.2102], ["O", 0.6963, 0.3992, 0.6129], ["O", 0.0879, 0.3036, 0.6109], ["O", 0.598, 0.2707, 0.0653], ["O", 0.6491, 0.7053, 0.477], ["Ga", 0.6819, 0.5361, 0.2532], ["O", 0.453, 0.2536, 0.667], ["O", 0.6988, 0.7044, 0.9424], ["O", 0.4335, 0.006, 0.2513], ["O", 0.1674, 0.2863, 0.2082], ["Pr", 0.0614, 0.8553, 0.0788], ["O", 0.2053, 0.7528, 0.5906], ["Pr", 0.0291, 0.9051, 0.3948], ["O", 0.9764, 0.1924, 0.1162], ["Ga", 0.9604, 0.0921, 0.9979], ["O", 0.4156, 0.9307, 0.0024], ["Pr", 0.2641, 0.5888, 0.0158], ["O", 0.0927, 0.562, 0.7576], ["Pr", 0.9621, 0.5235, 0.9436], ["Pr", 0.8218, 0.3196, 0.4666], ["O", 0.8269, 0.9659, 0.4219], ["O", 0.3986, 0.7585, 0.3971], ["O", 0.3618, 0.407, 0.0011], ["O", 0.8402, 0.169, 0.9234], ["O", 0.8637, 0.1853, 0.3041], ["Pr", 0.2102, 0.2446, 0.0046], ["O", 0.5961, 0.4736, 0.8295], ["Pr", 0.7964, 0.2958, 0.1211], ["Pr", 0.6221, 0.5851, 0.6441], ["Pr", 0.9917, 0.6321, 0.5905], ["O", 0.581, 0.9345, 0.5389], ["O", 0.1283, 0.4337, 0.0047], ["Pr", 0.7624, 0.3315, 0.7958], ["O", 0.7535, 0.4019, 0.2919], ["O", 0.361, 0.193, 0.1177], ["O", 0.6896, 0.022, 0.2079], ["O", 0.1692, 0.5229, 0.5066], ["Pr", 0.8859, 0.8141, 0.8297], ["Pr", 0.5291, 0.818, 0.8724], ["Pr", 0.755, 0.8251, 0.1135], ["O", 0.8102, 0.6876, 0.6901], ["O", 0.7809, 0.6536, 0.2287], ["Pr", 0.3576, 0.842, 0.1778], ["O", 0.9581, 0.3723, 0.8038], ["O", 0.6563, 0.192, 0.5098], ["Ga", 0.1404, 0.37, 0.4739], ["O", 0.1759, 0.8426, 0.2621], ["O", 0.6062, 0.5224, 0.1036], ["O", 0.4514, 0.5144, 0.5663], ["O", 0.6515, 0.9525, 0.9771], ["O", 0.3066, 0.1628, 0.8526], ["Pr", 0.2625, 0.9644, 0.8724], ["Pr", 0.3016, 0.1481, 0.3178], ["Pr", 0.5798, 0.0593, 0.3815], ["O", 0.0214, 0.3473, 0.3664], ["O", 0.975, 0.8491, 0.596], ["O", 0.9426, 0.7155, 0.0033], ["O", 0.3921, 0.0756, 0.5018], ["Ga", 0.1165, 0.8615, 0.6681], ["Pr", 0.2227, 0.657, 0.3604], ["Pr", 0.3023, 0.5772, 0.6651], ["Pr", 0.5269, 0.0772, 0.0825], ["O", 0.9404, 0.4376, 0.1351], ["O", 0.4364, 0.9564, 0.7526], ["O", 0.028, 0.7034, 0.4003], ["O", 0.9199, 0.9181, 0.2175], ["O", 0.8862, 0.9512, 0.9802], ["O", 0.7821, 0.4436, 0.9601], ["O", 0.1037, 0.0911, 0.3502], ["O", 0.2591, 0.3901, 0.7593], ["O", 0.3596, 0.6139, 0.1887], ["Pr", 0.2668, 0.1847, 0.6396], ["Ga", 0.0284, 0.209, 0.2755], ["Ga", 0.7369, 0.0498, 0.8854], ["Pr", 0.5037, 0.3409, 0.496], ["O", 0.0835, 0.8495, 0.8202], ["O", 0.6303, 0.173, 0.8376], ["O", 0.8907, 0.5046, 0.4879], ["O", 0.4518, 0.6651, 0.9773], ["O", 0.1131, 0.0497, 0.988], ["O", 0.2302, 0.7878, 0.0194], ["Ga", 0.5015, 0.6399, 0.1241], ["Ga", 0.0953, 0.4178, 0.1616], ["O", 0.2122, 0.9866, 0.6595], ["Ga", 0.5361, 0.692, 0.37], ["Pr", 0.937, 0.5557, 0.304], ["Pr", 0.384, 0.8757, 0.5751], ["Pr", 0.5672, 0.0872, 0.6685], ["O", 0.4591, 0.7128, 0.7066], ["O", 0.5459, 0.5355, 0.3273], ["O", 0.1302, 0.562, 0.2108], ["O", 0.7437, 0.9591, 0.7527]]}, "run_times": ["r²SCAN and HSE06 on the channel's crystal in our DFT code (4 atoms): 11 s on 16 vCPUs (Intel Xeon).", "melt, quench and vibrations of the glass with PET-MAD, 6 runs (100 atoms): 1,234 to 2,004 s each on 4 vCPUs (AMD EPYC, Intel Xeon).", "r²SCAN relaxation of the glass in our DFT code, 6 runs (100 atoms): 270 to 1,003 s each on 16 vCPUs (AMD EPYC, Intel Xeon).", "levels of the glass in our DFT code, once with HSE06 and twice with dielectric-dependent PBE0, 6 runs (100 atoms): 258 to 734 s each on 16 vCPUs (AMD EPYC, Intel Xeon).", "melt and quench of the insulator on the channel with PET-MAD, 10 runs (277 atoms): 893 to 1,693 s each on 16 vCPUs (AMD EPYC, Intel Xeon).", "r²SCAN relaxation of the stack in our DFT code, 10 runs (367 atoms): 499 to 2,370 s each on 16 vCPUs (AMD EPYC, Intel Xeon)."]}